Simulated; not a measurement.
{"formula": "Ba2SrIn2O6", "space_group": "I4/mmm", "property": "dielectric response", "method": {"name": "r²SCAN perturbation theory, at 0 K", "program": "dft", "known_error": "In our tests against measurements, in r²SCAN, electronic permittivities of main-group and closed-shell compounds were typically 4% too high (65 crystals), and static ones from 20 to 40 were 16% off (20, mostly measured at room temperature)."}, "notes": ["In our tests on crystals that have gaps under 1.5 eV and no Pb or Bi, the electronic permittivity was up to 40% off.", "The indices and the reflectance, at normal incidence, hold well below the gap and above the vibrations, and the polarisability is by Clausius and Mossotti's relation. A single permittivity is a mean over directions, and the single index and the reflectance follow from the mean electronic permittivity. The principal indices are listed lowest first, and the birefringence is their spread.", "Tensors have x along a and y in the plane of a and b, and a Born tensor is that of the atom at its site's listed position, with a row for each direction of the field. An element's sites are numbered in the structure's order.", "The listed frequencies are harmonic, at Γ and transverse, with each degenerate set given once. Stability away from Γ wasn't calculated.", "The remaining notes are on the crystal's structure and ground state.", "The gap of an oxide of Zn, Cd, In or tetravalent Sn in r²SCAN is often half the real one."], "structure": {"cell": {"a": 4.164, "c": 21.046}, "sites": [["Ba", "4e", 0, 0, 0.1814], ["Sr", "2a", 0, 0, 0], ["In", "4e", 0, 0, 0.4033], ["O", "4e", 0, 0, 0.3038], ["O", "8g", 0, 0.5, 0.0775]], "relaxed_in": "r²SCAN", "starting_structure": "a calculated one, made by putting other elements into a structure from the Materials Project or the Crystallography Open Database and relaxing it with the learned potential PET-OMat"}, "values": {"static_permittivity": 20.9, "electronic_permittivity": 4.14, "ionic_permittivity": 16.7, "refractive_index": 2.03, "principal_refractive_indices": [1.987, 2.058, 2.058], "birefringence": 0.071, "reflectance_below_the_gap": 0.116, "electronic_polarisability_Å3_per_formula_unit": 22.3, "static_permittivity_tensor": [[23.0, 0, 0], [0, 23.0, 0], [0, 0, 16.5]], "electronic_permittivity_tensor": [[4.24, 0, 0], [0, 4.24, 0], [0, 0, 3.95]], "born_charges_e": [{"site": "Ba", "mean": 2.59, "tensor": [[2.48, 0, 0], [0, 2.48, 0], [0, 0, 2.82]]}, {"site": "Sr", "mean": 2.51, "tensor": [[2.21, 0, 0], [0, 2.21, 0], [0, 0, 3.11]]}, {"site": "In", "mean": 3.1, "tensor": [[3.55, 0, 0], [0, 3.55, 0], [0, 0, 2.21]]}, {"site": "O1", "mean": -2.35, "tensor": [[-2.13, 0, 0], [0, -2.13, 0], [0, 0, -2.78]]}, {"site": "O2", "mean": -2.3, "tensor": [[-2.99, 0, 0], [0, -2.01, 0], [0, 0, -1.9]]}], "infrared_active_frequencies_cm-1": [84, 121, 134, 163, 173, 245, 270, 553, 567], "permittivity_that_each_adds": [4.31, 2.47, 4.07, 0.79, 0.15, 2.87, 1.4, 0.17, 0.5], "other_optical_frequencies_cm-1": [61, 103, 128, 139, 139, 180, 234, 256, 379, 546, 563], "highest_polar_longitudinal_frequency_cm-1": 635}, "ground_state": {"method": "r²SCAN", "program": "dft", "energy_above_hull_meV_per_atom": 0, "magnetic_order": "none"}, "notes_on_the_results": {"notes": ["Of the 16.7 that the ions add to the mean permittivity, 4.31 comes from the vibration at 84 cm⁻¹ (kinetic energy 56% Ba, 23% Sr, 10% O and 10% In), 4.07 from that at 134 cm⁻¹ (47% O and 45% Sr) and 2.87 from that at 245 cm⁻¹ (87% O and 12% In). The polar vibrations' mean frequency, weighted by what each adds and taken over inverse squares, is 123 cm⁻¹.", "The lowest optical vibration's kinetic energy is 67% Ba and 28% In, and the highest one's 94% O.", "The structure's symmetry forbids piezoelectricity."]}, "run_times": {"this_property": ["r²SCAN DFPT Γ-point phonons, permittivity and Born charges with their ground state (11 atoms, 100 k-points, further k-points of its own for the field's response): 29 s on 16 vCPUs (AMD EPYC)."]}}